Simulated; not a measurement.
{"fragment": "TiCpCl3", "formula": "TiC5H5Cl3", "covered_by": "Cl*, 10 in the cell, or 7.3 a nm²", "abbreviations": {"Cp": "cyclopentadienyl, C5H5"}, "face": "γ-TiAl(110)", "about": "Part of a network of reactions for the thermal atomic layer deposition of TiAl on itself. The slab was cut from the crystal at rev-vdW-DF2's lattice (a = 2.808, c = 4.064 Å), and is 8.4 Å thick, with its lowest 57% of atoms held and Al outermost. Its indices are those of the usual four-atom cell, whose a is √2 times that one. In rev-vdW-DF2 it had the lowest surface energy, by only 1 to 3%, of 8 endings of 5 low-index faces that aren't polar, each in its smallest cell, at chemical potentials midway between those of the film's equilibria with its two neighbouring solids. In rev-vdW-DF2's tests of this slab with Cl, CO and an adatom, a finer k-mesh than the energies' moved an energy of adsorption by up to 0.02 eV (1.3%), a wider cell (where the site was the same) by 0.02 eV (1.4%), and more held layers by 0.09 eV (6.0%), where the percentages are of those energies' mean size. The film is taken to be this form of the crystal, though it may grow in another, or be amorphous. The clean slab has no moment in rev-vdW-DF2, but r²SCAN+rVV10 has a magnetic state that is 5 meV an atom lower, which isn't used.", "method": "Plane-wave PAW DFT in our DFT code. rev-vdW-DF2 made the structures and vibrations, from starts that learned potentials proposed, and r²SCAN+rVV10, optB88-vdW and RPBE are single points on those structures. optB88-vdW is close kin to rev-vdW-DF2, so their agreement shows little. RPBE has no dispersion, so it binds large fragments too weakly, to the slab and to each other. A star marks what is adsorbed. Energies are electronic, with no zero-point energy unless they say so. PET-MAD ran with D3 dispersion. The slab is Al48Ti36, with its lowest 48 atoms held, in a cell of 1.37 nm² by 30 Å, with a dipole correction. Its k-mesh is 2×2 shifted for structures and 3×3 for energies, which are extrapolated from a Gaussian smearing of 0.2 eV. Each energy had a search for lower electronic states. rev-vdW-DF2's also tested for a magnet, and the other methods have spin only where it found one. In a bond or a structure the slab's atoms are marked (s) and the layer's (l), and z is from the slab's highest atom under the layer alone. Atoms count as bonded within 1.22 times the sum of their covalent radii plus 0.1 Å, and hollows of different stacking aren't told apart. Wavenumbers are with the slab held still, so by the reduced mass the stretch of a bond to one of its atoms is too low, by up to about half where that atom is much the lighter. The layer is held still too, so the stretch of a heavy atom's bond to one of its light atoms can be several times too low. The layer's copies are spectators, and whatever the equation names is added to them. Every structure has that same count, which stay whole on the slab but are arranged anew, and its energy is taken against the layer alone, as its own search arranged it, which needn't be the lowest way. What is added can squeeze the spectators into the rest of a small cell, which can cost more than on a wide face at this coverage. Only a metal atom that is added, bare or in a complex, may bond to spectators, and not if one of its ligands is their like. Any other bond to one counts as another species, and so as another step. Whether such a layer would form, or last at a process's temperature, isn't tested here.", "the_layer_alone_in_rev-vdW-DF2": {"copies_by_their_bonds": {"Cl to 2 Al": 5, "Cl to 1 Al and 2 Ti": 3, "Cl to 1 Al": 2}, "it_rebuilds_the_face": "It moves atoms of the slab by up to about 1.5 Å."}, "known_errors": ["Against 9 binding energies of H, O and small molecules on Ru, Rh and Ir, derived from measurements, the mean absolute error was 0.33 eV (29% of the mean size) in rev-vdW-DF2, 0.49 (43%) in r²SCAN+rVV10, 0.33 (29%) in optB88-vdW and 0.29 (25%) in RPBE. In rev-vdW-DF2, all of them were too strong. RPBE's error is mostly that of NH₃ and two alkanes, which it binds too weakly or not at all. In rev-vdW-DF2, 7 differences between them of over 0.2 eV (0.61 on average) were 25% off, and 100% had the right sign. So rev-vdW-DF2 missed our pass mark (0.2 eV and 25%, with differences under 50% off and 85% right in sign). Trends between faces are barely tested. No measured case had a halogen, a precursor or a large ligand, or was on Mo or a compound.", "In all 26 whole reactions that were checked against tabulated enthalpies (of metal halides, carbonyls and RuO₄), all four methods put the way from the gaseous precursor to the film too far uphill, by a mean 1.6 to 1.9 eV a molecule (47% to 57% of the mean size). Their spread doesn't show this error, and how it's shared among the steps is unknown.", "That check is of clean faces. Among spectators only two values were checked, water's binding among O on Ru and CO's barrier to burning among O on Rh (with 0.44 of a layer, against the measured 0.5), and the mean absolute error was 0.18 eV (20% of the mean size) in rev-vdW-DF2, 0.33 (37%) in r²SCAN+rVV10, 0.18 (21%) in optB88-vdW and 0.27 (30%) in RPBE. These are too few for a pass.", "A lower arrangement may exist. A fragment that is no step's reactant has seldom had such a start.", "Of 161 random states and tops on covered faces, a search twice as long from another seed found one lower by over 0.1 eV for 29 (18%), by 1.12 eV at most, and only a higher one for 25. It found one for 1 of the 2 that had none.", "In 14 random cases with no spin in the narrower cells, VASP's r²SCAN+rVV10 gave the saddles' heights over their two ends within 0.008 eV of this program's on average (1.0% of their mean size), and 0.04 eV at worst."], "search": "The learned potential PET-MAD relaxed 112 starts, and then 96 changes to the lowest. The starts brought the free molecule down onto the layer or into a hole in it, or took its poses from the clean face, so a lower form may lie behind a barrier. Some were set aside, as it bonded to a spectator (8 starts); one of the slab's atoms left its site (5 starts). Another learned potential relaxed the lowest again. DFT relaxed 7 of the proposed structures.", "reaction": "TiCpCl3(g) → TiCpCl3*", "its_energy_eV": {"covered": {"rev-vdW-DF2": -1.09, "r²SCAN+rVV10": -1.12, "optB88-vdW": -1.28, "RPBE": 0.24, "range": "1.52 eV, 163% of their mean size (0.19 eV without RPBE)", "signs": "differ, but only by RPBE's"}, "clean": {"rev-vdW-DF2": -0.93, "optB88-vdW": -1.08, "RPBE": -0.22}}, "rise_from_the_clean_face_eV": {"rev-vdW-DF2": -0.16, "RPBE": 0.45, "signs": "differ, but only by RPBE's"}, "in_rev-vdW-DF2": {"bonded": "Cl to 1 Al (×2)", "bonded_on_the_clean_face": "Cl to 1 Al (×2)", "bonds_to_the_slab_Å": {"Cl13–Al(s)": [2.45], "Cl14–Al(s)": [2.44]}, "own_bonds_Å": {"Ti1–C2": 2.35, "Ti1–C4": 2.36, "C2–C4": 1.42, "Ti1–C6": 2.35, "C4–C6": 1.42, "Ti1–C8": 2.33, "C6–C8": 1.42, "Ti1–C10": 2.32, "C2–C10": 1.42, "C8–C10": 1.42, "Ti1–Cl12": 2.23, "Ti1–Cl13": 2.34, "Ti1–Cl14": 2.34}, "bader_charge_e": -0.63, "bader_charges_e": {"Ti1": 1.72, "C2": -0.14, "C4": -0.12, "C6": -0.14, "C8": -0.13, "C10": -0.15, "Cl12": -0.57, "Cl13": -0.73, "Cl14": -0.74}, "work_function_eV": {"the_layer_alone": 4.96, "with_it": 4.25}, "moment_of_the_cell_μB": 0.54, "wavenumbers_cm-1": "29 36 48 55 58 79 97 104 120 144 163 170 260 271 284 338 380 429 594 596 804 813 826 829 832 897 914 1007 1011 1055 1057 1124 1250 1355 1360 1424 1428 3133 3134 3144 3152 3159", "to_the_nearest_spectators_Å": ["Cl14–Cl(l) 3.23", "Cl13–Cl(l) 3.34", "Cl13–Cl(l) 3.45"], "structure_Å": "Ti1 0.00 0.00 3.28; C2 -2.09 0.41 4.27; H3 -2.92 0.68 3.62; C4 -1.72 -0.91 4.63; H5 -2.22 -1.82 4.31; C6 -0.53 -0.84 5.41; H7 0.03 -1.68 5.80; C8 -0.18 0.53 5.54; H9 0.70 0.92 6.05; C10 -1.14 1.31 4.83; H11 -1.13 2.39 4.71; Cl12 2.23 -0.02 3.44; Cl13 -0.48 1.61 1.66; Cl14 -0.55 -1.71 1.78; Al(s) -0.65 1.17 -0.74; Al(s) -0.55 -1.63 -0.66; Cl(l) -0.05 -4.90 1.61; Cl(l) -1.06 4.90 1.66; Cl(l) 1.45 3.83 -0.14"}, "doubts": ["Some of these results are doubtful; see the notes after them."], "notes_on_the_results": {"doubts": ["TiCpCl3*, with the layer, moves an atom of the slab by about 2.01 Å, so it doesn't simply lie on the face as that was cut.", "TiCpCl3* has a moment, but r²SCAN+rVV10 would make the whole slab a magnet. So that method ran without spin, and its energy includes rev-vdW-DF2's change with spin, of -0.06 eV.", "TiCpCl3* has a moment in RPBE that differs from rev-vdW-DF2's by over 2 μB, so that energy may include the slab's own magnetism.", "TiCpCl3* on the clean face has a moment, but r²SCAN+rVV10 would make the whole slab a magnet. So that method ran without spin, and its energy includes rev-vdW-DF2's change with spin, of -0.10 eV.", "TiCpCl3* on the clean face has a moment in RPBE that differs from rev-vdW-DF2's by over 2 μB, so that energy may include the slab's own magnetism.", "The layer itself may not last. In rev-vdW-DF2 a structure of it in which one of the slab's atoms left its site lay 0.28 eV lower, and was set aside."]}, "run_times": ["a search for a fragment's layers with the learned potential PET-MAD (108 atoms): 5,760 s on 16 vCPUs (AMD EPYC).", "anneals by molecular dynamics, and relaxations with a learned potential, and not DFT (94 atoms): 125 s on one shared H100.", "relaxations with a learned potential, and not DFT, 2 runs (94 to 108 atoms): 2 s each on one shared H100.", "rev-vdW-DF2 relaxation of a slab in our DFT code, 12 runs (94 to 108 atoms): 84 to 1,647 s each on 16 vCPUs (AMD EPYC, Intel Xeon).", "rev-vdW-DF2 single point on a slab in our DFT code, with a search for lower electronic states, 6 runs (94 to 108 atoms): 32 to 730 s each on 16 vCPUs (AMD EPYC, Intel Xeon).", "a search for a fragment's poses with the learned potential PET-MAD (98 atoms): 738 s on 16 vCPUs (AMD EPYC).", "a search for a fragment's poses among spectators with the learned potential PET-MAD (108 atoms): 1,241 s on 16 vCPUs (Intel Xeon).", "r²SCAN+rVV10 single point on a slab in our DFT code, with a search for lower electronic states, 3 runs (94 to 108 atoms): 157 to 543 s each on 16 vCPUs (AMD EPYC, Intel Xeon).", "optB88-vdW single point on a slab in our DFT code, with a search for lower electronic states, 2 runs (94 atoms): 64 to 135 s each on 16 vCPUs (AMD EPYC, Intel Xeon).", "RPBE single point on a slab in our DFT code, with a search for lower electronic states, 2 runs (94 atoms): 64 to 156 s each on 16 vCPUs (Intel Xeon).", "rev-vdW-DF2 single point on a slab in our DFT code, with a search for lower electronic states (108 atoms): 220 s on 32 vCPUs (AMD EPYC).", "rev-vdW-DF2 force constants of an adsorbate by finite differences in our DFT code, 3 runs (108 atoms): 1,089 to 2,131 s each on 16 vCPUs (AMD EPYC, Intel Xeon).", "optB88-vdW single point on a slab in our DFT code, with a search for lower electronic states (108 atoms): 240 s on 32 vCPUs (AMD EPYC).", "RPBE single point on a slab in our DFT code, with a search for lower electronic states (108 atoms): 492 s on 32 vCPUs (AMD EPYC)."]}